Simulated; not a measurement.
{"formula": "KNpGeBr6", "space_group": "P-31c", "property": "Bader charges", "method": {"name": "r²SCAN+U (U = 1 eV on Np), with Bader's analysis of the density", "program": "our DFT code", "known_error": "In our tests on over 100 crystals, our DFT code's and VASP's mean charges of an element differed by 0.01 e in the median, and by about 0.3 e at most, in perchlorates, where our DFT code's match a calculation with all the electrons."}, "notes": ["A Bader charge is not an oxidation state: in a salt it's usually smaller, and in an alloy it also counts how the atoms share the space.", "Our own script averages the atoms' charges, and gives any maximum of the density on a bond between two like atoms of a non-metal or metalloid to those atoms.", "The values leave out spin–orbit coupling.", "The remaining notes are on the crystal's structure and ground state.", "The ground state's moments on neptunium are the spins alone, without the orbital moments that spin–orbit coupling brings. The real moments on neptunium, and their order, may be quite different, or they may vanish.", "r²SCAN+U can choose the wrong magnetic order, or give one to a crystal that really has none."], "caution": "The crystal's structure or ground state is in some doubt; see the notes after the results.", "values": {"mean_charges_e": {"K": 0.87, "Np": 1.99, "Ge": 1.03, "Br": -0.65}, "mean_basin_volumes_Å3": {"K": 23.4, "Np": 22.4, "Ge": 17.9, "Br": 43.1}}, "structure": {"cell": {"a": 7.373, "c": 14.2}, "sites": [["K", "2b", 0, 0, 0], ["Np", "2c", "1/3", "2/3", 0.25], ["Ge", "2d", "2/3", "1/3", 0.25], ["Br", "12i", 0.0094, 0.3719, 0.6338]], "relaxed_in": "r²SCAN+U (U = 1 eV on Np)", "starting_structure": "a calculated one from the Alexandria database"}, "ground_state": {"method": "r²SCAN+U", "program": "our DFT code", "energy_above_hull_meV_per_atom": 36, "magnetic_order": "ferromagnetic", "kind_of_order_is_decided_in_this_method": false}, "notes_on_the_results": {"notes": ["The basins leave out 4% of the cell, where the density is under 0.001 electrons per bohr³.", "The remaining notes are on the crystal's structure and ground state.", "The magnetic order is undecided, since the lowest states are too close to rank with confidence. The spins lie 7.4 Å or more apart and hardly couple, so they would be paramagnetic at all but the lowest temperatures."]}, "run_times": {"this_property": ["Our DFT code, r²SCAN+U single point with Bader charges (18 atoms, 75 k-points, spin-polarised): 51 s on 16 vCPUs (Intel Xeon)."]}}